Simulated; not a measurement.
{"formula": "AgInHfTe3", "space_group": "P2_1/m", "property": "refractive index and optical absorption", "method": {"name": "r²SCAN+rVV10 by independent particles, moved to HSE06's gap, without excitons, local fields, phonons or spin–orbit coupling", "program": "dft", "known_error": "In our tests on 54 crystals with direct gaps over 1.2 eV, it missed the refractive index measured below the gap by 3% on average, while Abbe numbers were about a quarter too high, and absorption near the edge was often only half the measured."}, "notes": ["If p, d or f levels of Te form a band edge, spin–orbit coupling mixes them, which can brighten a weak or forbidden transition, though not one that parity forbids, and can shrink the spread between polarisations.", "The onsets share the error of HSE06's gap. In our tests on nine compounds of Cu with an early transition metal, HSE06 was usually too wide, by 0.3 eV on average, and in two such oxides of Ag it was within 0.25.", "Coordinates of k are in the reciprocal axes of the conventional cell.", "The remaining notes are on the crystal's structure and ground state.", "r²SCAN+rVV10 puts Cu's and Ag's filled d levels too high, so such a compound's gap is typically 0.6 to 1.1 eV too narrow, and can close."], "caution": "Some of these results are doubtful; see the notes after them.", "values": {"refractive_index_at_long_wavelengths": 3.84, "electronic_permittivity": 14.8, "refractive_index_at_589_nm": 4.78, "refractive_index_at_589_nm_by_polarisation": {"along b": 4.32, "perpendicular to the bc plane": 4.37, "along c": 5.56}, "birefringence_at_long_wavelengths": 0.505, "birefringence_at_589_nm": 1.24, "abbe_number": null, "onset_of_direct_absorption_at_1_per_μm_eV": 0.65, "onset_above_band_gap_eV": 0.2, "onset_of_direct_absorption_at_10_per_μm_eV": 1.64, "direct_absorption_at_589_nm_per_μm": 26, "efficiency_of_an_ideal_solar_cell_0.5_μm_thick_by_direct_absorption_percent": 10.9}, "structure": {"cell": {"a": 8.482, "b": 4.13, "c": 10.503, "beta": 108.89}, "sites": [["Ag", "2e", 0.0727, 0.25, 0.0995], ["In", "2e", 0.2618, 0.25, 0.7923], ["Hf", "2e", 0.6993, 0.25, 0.6695], ["Te", "2e", 0.0777, 0.25, 0.3633], ["Te", "2e", 0.5585, 0.25, 0.3721], ["Te", "2e", 0.7197, 0.25, 0.9444]], "relaxed_in": "r²SCAN+rVV10", "starting_structure": "a calculated one from the Alexandria database"}, "ground_state": {"method": "r²SCAN+rVV10", "program": "dft", "energy_above_hull_meV_per_atom": 79, "magnetic_order": "none"}, "notes_on_the_results": {"notes": ["Every transition is moved up by 0.22 eV, which makes the least direct gap 0.60 eV, as in HSE06. The band gap in HSE06 is 0.45 eV, and without phonons nothing is absorbed between the two.", "The transition across r²SCAN+rVV10's least direct gap, at a point near k = (0.3, 0, −0.4), is weak: its Kane energy 2|p|²/m is 0.07 eV, as a mean over polarisations. The first transition at that point whose mean Kane energy is 1 eV or more lies 1.11 eV higher.", "Some polarisation reaches 1 per μm at 0.63 eV, and at 0.81 eV all of them do, a spread of 0.18 eV. The first polarisation lies along b and the last at 16° from c, 90° apart.", "Up to 8 eV, the mean ε₂, smoothed by 0.1 eV, has peaks of 4.1 at 0.9 eV and 17 at 2.7 eV.", "Light of 589 nm lies above the direct gap, so the index there is the real part of a complex one, which we haven't tested and which can change fast with the wavelength. The mean index doesn't rise from 656 nm to 486, where it is 4.29 and 4.27, so it has no Abbe number.", "Sunlight (AM1.5G) offers 66.8 mA/cm² above the band gap of 0.45 eV, of which a film 500 nm thick on a mirror, with no reflection at its front, absorbs 60.3 by direct transitions. With only the radiative loss of a perfect absorber with that gap, a film's efficiency would be 10.9%.", "Spin–orbit coupling, which is left out, narrows the least direct gap by 0.07 eV, and may move the onsets by as much."]}, "run_times": {"this_property": ["HSE06 single point with band energies, 3 runs (12 atoms, 48 k-points): from 39 s (bands at 10 k-points) to 73 s (bands at 9 k-points) on 16 vCPUs (AMD EPYC), summing to 2.6 min.", "HSE06 single point (12 atoms, 48 k-points): 28 s on 16 vCPUs (AMD EPYC).", "r²SCAN+rVV10 single point with independent-particle optics (12 atoms, 100 k-points, 50-point k-mesh for the optics, 178 bands, k·p interpolation between the k-points): 47 s on 16 vCPUs (AMD EPYC).", "r²SCAN+rVV10 single point with independent-particle optics (12 atoms, 100 k-points, 1 k-point for the optics, 26 empty bands): 22 s on 16 vCPUs (AMD EPYC).", "Together these used 68 vCPU-minutes."]}}